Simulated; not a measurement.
{"formula": "Ti4O3N", "space_group": "Pm-3m", "property": "core-level shift in X-ray photoemission", "of": {"line": "O 1s", "reference": "IrO₂, in space group 136"}, "method": {"name": "r²SCAN without spin–orbit coupling, with a core electron lifted to the Fermi level on one atom in a supercell of 64 atoms, and the valence electrons relaxed (ΔSCF). Our own script subtracts the reference crystal's result", "program": "VASP 6.6.1", "known_error": "Our only tests on magnets were ten lines of Fe, Co, Ni, NiO, Co₃Sn₂S₂, CuBi₂O₄ and VN (to which r²SCAN gives moments), of which divalent Cu's lay 1.5 eV below the measured one, and the others from 0.7 below to 0.4 above, while in ionic oxides without moments most lines were about 1 eV too high."}, "notes": ["The spins were started in the crystal's ferrimagnetic order. The reference, IrO₂, is calculated with no moments allowed, so any shift includes what the moments themselves do.", "A positive shift is a higher binding energy than the reference's. The initial-state part is from the level's depth in the ground state, and the screening part is positive where the hole is screened less well than in the reference. Satellites, vibrations and surfaces are left out.", "The level's depth is from the crystal's own cell, and the screening part from two runs of the supercell with the same settings, with the hole and without. There the hole's atom is a species of its own, and the others may have softer PAW files.", "The reference was calculated at its measured structure.", "The remaining notes are on the crystal's structure and ground state.", "Without a U, r²SCAN can turn an insulating oxide or halide with moments into a metal.", "r²SCAN can give a metal moments that are too large, or that the real one lacks, and can choose the wrong order."], "caution": "Some of these results are doubtful; see the notes after them.", "structure": {"cell": {"a": 4.262}, "sites": [["Ti", "1a", 0, 0, 0], ["Ti", "3c", 0, 0.5, 0.5], ["O", "3d", 0.5, 0, 0], ["N", "1b", 0.5, 0.5, 0.5]], "relaxed_in": "r²SCAN", "starting_structure": "an ordered model of a disordered alloy, made by putting other elements into a structure from the Materials Project or the Crystallography Open Database and relaxing it with the learned potential PET-OMat"}, "values": {"binding_energy_from_the_fermi_level_eV": 532.2, "binding_energy_shift_eV": 2.2, "initial_state_part_eV": 1.76, "screening_part_eV": 0.44, "counted_from": "the Fermi level", "reference_counted_from": "the Fermi level"}, "ground_state": {"method": "r²SCAN", "program": "our DFT code", "energy_above_hull_meV_per_atom": 207, "magnetic_order": "ferrimagnetic"}, "notes_on_the_results": {"notes": ["A magnetic oxide or halide that has no gap here may be a false metal, whose orbitals can rearrange throughout the supercell once the hole lowers the symmetry, and so make the hole too cheap. A cell of 32 atoms gives the same cost within 0.1 eV, which shows no sign of such a rearrangement. It doesn't tell whether the real crystal has a gap."]}, "run_times": {"this_property": ["VASP, r²SCAN ground state with its core levels, 2 runs: 61 s (6 atoms, 1,408 k-points) and 2.4 min (8 atoms, 1,024 k-points, spin-polarised) on 16 vCPUs (AMD EPYC).", "VASP, r²SCAN ΔSCF core-level binding energy from a ground state and a core-hole run, 3 runs: from 7.9 min (32 atoms, 5×5×5 k-mesh, spin-polarised) to 31 min (64 atoms, 54 k-points, spin-polarised) on 16 vCPUs, summing to 53 min.", "Together these used 15 vCPU-hours.", "Its runs, timed or not, include those on its reference."]}}